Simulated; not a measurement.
{"formula": "PdCrO2", "space_group": "R-3m", "property": "magnetic moments under pressure", "method": {"name": "r²SCAN+U (U = 1 eV on Cr), from cells of slightly less and more volume with the shape and atoms relaxed, at 0 K", "program": "dft", "known_error": "In our tests of r²SCAN on three strongly magnetic metals, the net moment's fall with pressure was within 12% of the measured one in two of them, but three times too small in YFe₂, and in 29 crystals whose d ln m/d ln V was 1 or more, another meta-GGA found no magnetic order in half, and typically differed by a factor of two in the rest."}, "notes": ["The remaining notes are on the crystal's structure and ground state.", "A non-collinear magnetic order, of which none was calculated, may be lower.", "r²SCAN+U can choose the wrong magnetic order, or give one to a crystal that really has none."], "caution": "The crystal's structure or ground state is in some doubt; see the notes after the results.", "values": {"log_moment_slope_with_log_volume": 0.28, "hydrostatic_bulk_modulus_GPa": 177}, "structure": {"cell": {"a": 2.929, "c": 18.145}, "sites": [["Pd", "3a", 0, 0, 0], ["Cr", "3b", 0, 0, 0.5], ["O", "6c", 0, 0, 0.1106]], "relaxed_in": "r²SCAN+U (U = 1 eV on Cr)", "starting_structure": "a calculated one from the Materials Project"}, "ground_state": {"method": "r²SCAN+U", "program": "dft", "energy_above_hull_meV_per_atom": 0, "magnetic_order": "antiferromagnetic"}, "notes_on_the_results": {"notes": ["With 2% less and more volume (steps of 0.02 in ln V), and the shape and atoms relaxed, in the same magnetic order, the pressure changes by +3.69 and −3.40 GPa, which is a bulk modulus of 177 GPa. Each 1% of volume changes a by 0.45% and c by 0.11%.", "The integral of the spin density's size, which is 0.75 μB per atom, changes by −0.57% when squeezed and by +0.56% when stretched, so d ln m/d ln V is 0.28.", "The remaining notes are on the crystal's structure and ground state.", "In its magnetic order, a distortion strains the crystal by up to 0.4% and shifts atoms by up to 0.02 Å, which is averaged out in the structure that is given.", "The crystal comes out as a metal with its U, which suits insulators: a U favours moments, and an order of charges or orbitals that would open a gap can be missed."]}, "run_times": {"this_property": ["r²SCAN+U relaxation in a fixed cell, 7 runs (16 atoms, 490 k-points, spin-polarised): from 27 s (2 steps) to 50 s (4 steps) on 16 vCPUs (AMD EPYC), summing to 4.7 min."]}}